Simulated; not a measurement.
{"formula": "ZrSi2", "space_group": "Cmcm", "property": "the elastic constants, and the bulk, shear and Young's moduli", "method": {"name": "small strains, starting from the crystal as relaxed in optB86b-vdW", "program": "VASP 6.6.1", "run_in": "optB86b-vdW", "as_run": ["VASP strained the relaxed crystal, in optB86b-vdW."], "in_general": "The cell is strained slightly along each independent direction, its atoms are relaxed, and the elastic constants are read from the stresses, in the ground state's own method and magnetic order. The moduli are Hill's means for a dense polycrystal at 0 K. They say how a perfect crystal gives at first, and nothing of when it yields or breaks. Our DFT code, VASP or ABINIT gives the forces and stresses, and our own scripts fit the constants to them. Outside our DFT code they also relax the atoms, and they correct VASP's stress for its cutoff."}, "notes": ["VASP strained the relaxed crystal, in optB86b-vdW."], "structure": {"cell": {"a": 3.696, "b": 14.768, "c": 3.672}, "sites": [["Zr", "4c", 0, 0.1055, 0.25], ["Si", "4c", 0, 0.4467, 0.25], ["Si", "4c", 0, 0.7497, 0.25]], "relaxed_in": "optB86b-vdW", "starting_structure": "a measured one from the Crystallography Open Database"}, "values": {"bulk_modulus_in_GPa": 129, "shear_modulus_in_GPa": 97, "Young's_modulus_in_GPa": 233}, "notes_on_the_results": {"notes": ["Elastic constants in GPa (atoms relaxed under strains of about 2%, x along a and y in the plane of a and b): C₁₁ = 239, C₁₂ = 78.3, C₁₃ = 88.9, C₂₂ = 187, C₂₃ = 67.6, C₃₃ = 281, C₄₄ = 106, C₅₅ = 127, C₆₆ = 110.", "A polycrystal, by Hill's mean: bulk modulus 129 GPa, shear modulus 97.3 GPa, Young's modulus 233 GPa, Poisson's ratio 0.20."]}, "run_times": {"this_calculation": ["The learned potential PET-OMat, finite-difference Hessian to precondition DFT's relaxation, 6 runs (6 atoms): 8 to 10 s each on 4 vCPUs (Intel Xeon), summing to 54 s.", "VASP, optB86b-vdW relaxation in a fixed cell for the elastic constants, 6 runs (6 atoms, 18×18×18 k-mesh, 3 steps): 35 to 57 min each on 16 vCPUs, summing to 4.3 h.", "Together these used 69 vCPU-hours."]}}